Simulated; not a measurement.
{"formula": "Sc2Ru12P7", "space_group": "P-6", "property": "electric field gradients and quadrupole couplings", "method": {"name": "r²SCAN", "program": "dft", "known_error": "In our tests on 74 crystals, 83 quadrupole couplings of various elements lay typically 10% from the measured ones, and within 25% four times in five, though small ones can be far off."}, "notes": ["The gradients are for atoms at rest. Vzz is the tensor's principal value of largest size. A coupling is the size of eQVzz/h, for the isotope's tabulated quadrupole moment Q (Stone, IAEA, INDC(NDS)-0833, 2021). A site's number counts its element's sites in the structure's order."], "structure": {"cell": {"a": 9.29, "c": 3.889}, "sites": [["Sc", "1a", 0, 0, 0], ["Sc", "1d", "1/3", "2/3", 0.5], ["Ru", "3j", 0.0933, 0.4016, 0], ["Ru", "3j", 0.3927, 0.2241, 0], ["Ru", "3k", 0.0594, 0.7791, 0.5], ["Ru", "3k", 0.5445, 0.1254, 0.5], ["P", "1e", "2/3", "1/3", 0], ["P", "3j", 0.0941, 0.643, 0], ["P", "3k", 0.2642, 0.0511, 0.5]], "relaxed_in": "r²SCAN", "starting_structure": "a calculated one from the Materials Project"}, "values": {"sites": {"Sc1": {"Vzz_1e21_V_per_m2": 0.75, "asymmetry": 0.0, "Vzz_axis": "along c", "isotope": "45Sc", "quadrupole_coupling_size_MHz": 3.99, "highest_NQR_line_MHz": 0.856}, "Sc2": {"Vzz_1e21_V_per_m2": -0.43, "asymmetry": 0.0, "Vzz_axis": "along c", "isotope": "45Sc", "quadrupole_coupling_size_MHz": 2.31, "highest_NQR_line_MHz": 0.495}, "Ru1": {"Vzz_1e21_V_per_m2": -4.54, "asymmetry": 0.04, "isotope": "101Ru", "quadrupole_coupling_size_MHz": 50.5, "highest_NQR_line_MHz": 15.1}, "Ru2": {"Vzz_1e21_V_per_m2": 3.47, "asymmetry": 0.74, "isotope": "101Ru", "quadrupole_coupling_size_MHz": 38.6, "highest_NQR_line_MHz": 10.6}, "Ru3": {"Vzz_1e21_V_per_m2": 5.32, "asymmetry": 0.23, "isotope": "101Ru", "quadrupole_coupling_size_MHz": 59.1, "highest_NQR_line_MHz": 17.5}, "Ru4": {"Vzz_1e21_V_per_m2": 9.47, "asymmetry": 0.75, "isotope": "101Ru", "quadrupole_coupling_size_MHz": 105, "highest_NQR_line_MHz": 29.0}, "P1": {"Vzz_1e21_V_per_m2": 5.16, "asymmetry": 0.0}, "P2": {"Vzz_1e21_V_per_m2": 4.45, "asymmetry": 0.46}, "P3": {"Vzz_1e21_V_per_m2": -2.72, "asymmetry": 0.48}}}, "ground_state": {"method": "r²SCAN", "program": "dft", "energy_above_hull_meV_per_atom": 0, "magnetic_order": "none"}, "notes_on_the_results": {"notes": ["At Ru1, Ru2, Ru3, Ru4, P1, P2 and P3, a coarser mesh of k-points may change the gradient by up to a quarter, or by 0.04 × 10²¹ V/m² where it is small."]}, "run_times": {"this_property": ["r²SCAN single point with electric field gradients, 2 runs (21 atoms): 19 s (351 k-points) and 33 s (784 k-points) on 16 vCPUs (AMD EPYC)."]}}